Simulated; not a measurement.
{"guest": "P", "face": "CoAl(110)", "about": "P on the face and between the atoms under it. That bears on whether it gathers at the face of a growing film of CoAl, or is buried in it. The face was cut from the crystal with a = 2.84 Å, with Al and Co outermost. It's the face that NiAl and RhAl have lowest in rev-vdW-DF2, and its surface energy is 5% above that of CoAl's own lowest, (210), at the middle of the film's range of chemical potentials. In r²SCAN+rVV10 a thinner clean slab has a lower magnetic state, which isn't used.", "coverage": "1 P atom in the cell, or 1.5 on each nm²", "method": "Plane-wave PAW DFT in VASP 6.6.1, with its usual datasets at 450 eV. rev-vdW-DF2 made the structures, from the proposals of the learned potential PET-MAD. RPBE, BEEF-vdW and r²SCAN+rVV10 are single points on those, with all lengths scaled to each one's own lattice. The face is an ideal one, in a small cell with no other defect, and energies are electronic unless they say otherwise. The slab is Al36Co36, 10.1 Å thick with its lowest 24 atoms held, in a cell of 0.68 nm² by 23.5 Å. Its k-mesh is 3×3 for structures and 4×4 shifted for energies, which are extrapolated from a Gaussian smearing of 0.2 eV, and have a dipole correction. The slab's runs have no spin, and each state was tested for a magnet from one start in rev-vdW-DF2. Against rev-vdW-DF2's, lengths are +1.3% in RPBE, +0.7% in BEEF-vdW, -0.7% in r²SCAN+rVV10. A depth is measured from the surface that a ball of radius 4 Å traces as it rolls over the film's nuclei. An atom is on the face where that is negative, shallow down to 2.15 Å, and deep from there to 4.3 Å.", "search": "PET-MAD relaxed 109 starts of the atom, on the face and under it, and found 6 minima that leave the other atoms on their sites. DFT relaxed the lowest few of each zone, and also started in up to three shallow holes where PET-MAD has no minimum. A zone's state is the lowest that ended there. Any structure in which whole planes of the film had slid was set aside, even if lower, since these values are for the unfaulted film.", "known_errors": ["Our check against measurements, mostly quoted ones, had only lone atoms in pure metals, with no halogen and only two on a lattice site. It added the interstitials' zero-point energies. For the deepest H's energy against the enthalpy of solution in the bulk, in 14 cases (H), rev-vdW-DF2 was off by a mean 0.11 eV (24% of their mean size), and by 21% in the changes between them, which met our mark. The first figure is 42% in RPBE, 52% in BEEF-vdW and 23% in r²SCAN+rVV10. For the face's state against the deepest, beside the enthalpy of segregation, in 15 cases (C, S, Si and H), rev-vdW-DF2 was off by a mean 0.29 eV (23% of their mean size), and by 56% in the changes between them, which missed our mark. The first figure is 25% in RPBE, 25% in BEEF-vdW and 30% in r²SCAN+rVV10. Those on a lattice site were off by 0.70 eV (50%) and 0.75 eV (79%), against measurements that we had marked beforehand as weak.", "In random samples, the differences between a case's states and tops moved by a mean 0.01 eV (1% of their mean size) and at most 0.10 eV, in 174 cases, with two more k-points each way in rev-vdW-DF2. Lone atoms' formation energies then moved by a mean 0.01 eV (1% of their mean size) and at most 0.14 eV, in 171 cases. The Bader charges' grid wasn't tested.", "Our DFT code, a second code with its own datasets, differed on the energies between states and tops by a mean 0.02 eV (1% of their mean size) and at most 0.14 eV, in 122 cases, and in r²SCAN+rVV10 by a mean 0.02 eV (1% of their mean size) and at most 0.15 eV, in 122 cases. It didn't repeat the formation energies.", "On lattice sites, a larger slab moved those differences in rev-vdW-DF2 by a mean 0.11 eV (13% of their mean size) and at most 0.53 eV, in 18 cases, and the formation energies by a mean 0.09 eV (5% of their mean size) and at most 0.59 eV, in 20 cases.", "Between the atoms, a larger slab moved those differences in rev-vdW-DF2 by a mean 0.08 eV (4% of their mean size) and at most 0.37 eV, in 9 cases, and the formation energies by a mean 0.05 eV (4% of their mean size) and at most 0.20 eV, in 9 cases.", "With three times the starts, on the same potential, 1 of 119 states and 1 of 15 tops were new or over 0.05 eV lower."], "states": {"on the face": {"formation_energy_eV": {"from": "PH3 less 3/2 H2, in the gas", "rev-vdW-DF2": -1.57, "RPBE": -1.14, "BEEF-vdW": -1.38, "r²SCAN+rVV10": -1.56, "range": "0.43 eV, 30% of their mean size", "signs": "agree"}, "in_rev-vdW-DF2": {"depth_Å": -1.9, "height_over_the_clean_face's_outermost_atoms_Å": 1.53, "nearest_neighbours_Å": {"Co": [2.16, 2.16], "Al": [2.6, 2.6]}, "bader_charge_e": -0.61, "largest_move_of_a_film_atom_Å": 0.09, "strain_energy_of_the_film_without_its_guests_on_the_structures_mesh_eV": 0.12, "wavenumbers_cm-1": "148 243 349", "it_and_its_neighbours_Å": "P 0.00 0.00 1.53; Co -0.47 1.31 -0.12; Co 0.46 -1.32 -0.12; Al 1.97 0.70 -0.02; Al -1.97 -0.70 -0.02"}}, "shallow": "No minimum was found that leaves the other atoms on their sites. DFT's starts there ended 1 on the face and 3 with one of the film's atoms moved by over 1.5 Å. The lowest structure at that depth, with one of the film's atoms moved by over 1.5 Å, lies +0.63 eV from the state on the face, in rev-vdW-DF2 on the structures' mesh.", "deep": "No minimum was found that leaves the other atoms on their sites. DFT's starts there ended 1 with one of the film's atoms moved by over 1.5 Å and 1 below the deep zone. The lowest structure at that depth, with one of the film's atoms moved by over 1.5 Å, lies +4.01 eV from the state on the face, in rev-vdW-DF2 on the structures' mesh."}, "run_times": ["rev-vdW-DF2 single points on a crystal at several volumes in VASP (2 atoms): 338 s on 16 vCPUs (AMD EPYC).", "RPBE single points on a crystal at several volumes in VASP (2 atoms): 24 s on 16 vCPUs (AMD EPYC).", "BEEF-vdW single points on a crystal at several volumes in VASP (2 atoms): 388 s on 16 vCPUs (AMD EPYC).", "r²SCAN+rVV10 single points on a crystal at several volumes in VASP (2 atoms): 83 s on 16 vCPUs (AMD EPYC).", "a search with the learned potential PET-MAD, 3 runs (72 to 73 atoms): 66 to 323 s each on 16 vCPUs (AMD EPYC).", "rev-vdW-DF2 relaxation of a slab in VASP, with the learned potential PET-MAD choosing the steps, 9 runs (72 to 73 atoms): 583 to 6,084 s each on 16 vCPUs (AMD EPYC, Intel Xeon).", "rev-vdW-DF2 single point on a slab in VASP, with Bader's charges by critic2, 2 runs (72 to 73 atoms): 681 to 759 s each on 16 vCPUs (AMD EPYC).", "RPBE, BEEF-vdW and r²SCAN+rVV10 single points on a slab in VASP, 2 runs (72 to 73 atoms): 3,101 to 4,129 s each on 16 vCPUs (AMD EPYC).", "rev-vdW-DF2 test for spin in VASP (72 atoms): 4,205 s on 16 vCPUs (Intel Xeon).", "rev-vdW-DF2 test for spin, force constants of a guest, and single point without it in VASP (73 atoms): 2,610 s on 16 vCPUs (AMD EPYC).", "rev-vdW-DF2 relaxation of a molecule, and its single points in four functionals, in VASP, 2 runs (2 to 4 atoms): 132 to 197 s each on 16 vCPUs (AMD EPYC)."]}